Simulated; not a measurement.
{"material": "amorphous C₇₀Si₁₉H₁₁ at 2.460 g/cm³", "nominal_atomic_percent": {"C": 70.0, "H": 11.0, "Si": 19.0}, "how_its_cells_were_made": "Learned potentials (NEPs) cooled 6 melts of about 109 atoms (starting temperature 4000 K) at 35 to 140 K/ps, at the stated density. Of several coolings of each, the amorphous one of lowest energy was annealed by the learned potential PET-MAD. The amorphous ones were 5 from NEP89. VASP, in r²SCAN+rVV10 without spin, then relaxed each glass's atoms at 0 K. Springs hindered gas molecules from forming while it was hot. The density is an input. So fast a quench leaves far more dangling bonds than a real film has, and the composition may really crystallise or unmix.", "remarks": ["Some of these results are doubtful; see the notes after them."], "cell": "Number 1 of 5. One cell's values scatter about the glass's.", "atoms_in_the_cell": {"C": 77, "H": 12, "Si": 21}, "structure": {"method": "A learned potential's quench, last relaxed in r²SCAN+rVV10 by our DFT code.", "cubic_cell_side_angstrom": 10.101, "positions_angstrom": {"C": [[2.66, 0.78, 4.2], [3.2, 1.95, 3.54], [2.51, 4.6, 6.43], [6.52, 4.01, 2.73], [4.02, 8.34, 0.22], [3.54, 0.74, 0.51], [9.86, 0.19, 6.38], [4.85, 6.14, 0.35], [6.22, 1.85, 4.95], [8.36, 0.41, 0.96], [0.94, 8.75, 7.97], [3.78, 7.06, 0.59], [9.78, 5.51, 1.13], [4.73, 5.3, 9.36], [7.96, 4.64, 2.58], [2.62, 6.2, 0.88], [5.93, 4.52, 1.52], [7.83, 4.19, 5.56], [1.01, 2.84, 3.34], [3.97, 1.39, 7.56], [9.78, 3.72, 7.59], [1.12, 8.08, 3.13], [2.6, 1.44, 8.37], [0.27, 5.91, 9.95], [6.59, 1.52, 3.52], [1.72, 6.0, 9.85], [6.45, 2.49, 2.48], [5.24, 3.18, 8.26], [2.32, 5.81, 8.56], [6.32, 8.0, 2.65], [7.34, 6.2, 0.57], [0.1, 3.84, 2.87], [1.59, 5.29, 7.45], [8.92, 3.94, 3.37], [6.05, 2.28, 1.14], [2.72, 1.82, 9.88], [8.83, 1.71, 1.06], [3.95, 4.93, 6.99], [8.65, 3.34, 4.63], [5.4, 4.04, 9.35], [9.58, 5.93, 8.67], [8.56, 8.34, 9.79], [5.78, 6.03, 3.95], [5.97, 5.93, 1.3], [6.77, 0.17, 3.1], [9.37, 0.33, 8.81], [5.79, 3.58, 0.56], [0.5, 1.89, 4.26], [5.07, 1.82, 8.47], [0.39, 2.58, 7.92], [2.51, 3.13, 6.7], [3.84, 2.52, 6.48], [6.04, 9.03, 3.69], [1.32, 0.81, 4.64], [7.47, 9.85, 1.9], [2.37, 2.94, 2.98], [3.02, 9.44, 0.15], [0.24, 5.04, 7.68], [7.35, 7.79, 0.39], [9.35, 2.12, 4.93], [3.79, 10.02, 4.83], [9.48, 2.33, 0.0], [0.57, 4.76, 1.94], [8.92, 1.15, 5.9], [9.75, 1.69, 8.89], [8.72, 9.82, 9.88], [9.72, 9.52, 7.66], [4.49, 8.92, 3.99], [0.95, 10.09, 5.72], [1.76, 2.41, 7.62], [3.74, 5.58, 8.32], [5.98, 6.69, 2.64], [8.37, 5.46, 1.46], [7.07, 8.55, 1.61], [4.82, 3.67, 6.9], [5.56, 4.53, 3.86], [9.93, 8.17, 2.77]], "H": [[2.11, 9.18, 0.72], [4.01, 8.93, 3.0], [9.59, 8.61, 1.85], [1.72, 1.88, 0.21], [3.48, 0.9, 1.59], [4.55, 4.26, 3.51], [9.45, 7.91, 0.19], [3.16, 2.82, 10.0], [8.69, 2.25, 1.97], [0.89, 7.87, 8.61], [9.82, 3.34, 0.12], [1.95, 8.42, 2.5]], "Si": [[6.92, 6.9, 7.11], [4.57, 6.82, 6.96], [4.06, 9.72, 6.73], [2.37, 4.86, 2.25], [5.76, 8.77, 9.63], [8.96, 7.63, 4.3], [1.1, 7.2, 4.77], [7.96, 3.58, 7.41], [2.37, 9.72, 8.53], [7.67, 5.46, 8.85], [7.38, 9.17, 5.05], [2.51, 5.48, 4.57], [7.48, 6.0, 5.02], [4.42, 1.67, 4.86], [6.07, 3.64, 5.42], [6.31, 9.27, 7.23], [1.87, 8.64, 6.36], [4.3, 7.04, 4.66], [5.37, 0.96, 0.01], [8.88, 7.76, 8.03], [7.22, 1.33, 6.6]]}}, "density": {"method": "It's an input.", "g_per_cm3": 2.46}, "pressure": {"method": "The static pressure at that density, in r²SCAN+rVV10 by our DFT code.", "known_error": "It was within 1.5 GPa of VASP's in 19 films. It depends on the quench, and isn't a prediction of a deposited film's stress.", "gpa": 2.6}, "thermal_conductivity": {"method": "Calculated by the harmonic theory of Allen and Feldman, in r²SCAN+rVV10 without spin, by our plane-wave PAW DFT code. That relaxed the cell's atoms again at its volume, to 0.003 eV/Å, and found its force constants by perturbation theory, at 500 eV and the k-point (¼, ¼, ¼). They were interpolated to 4×4×4 wavevectors. The long-ranged forces of the Born charges are left out in this cell, where the filled and empty levels at that k-point, which may be a defect's, lie within 0.5 eV, and the levels there are smeared by 0.05 eV. A mode's diffusivity sums its couplings to the others by the heat flux, and we gave that sum's delta function a Gaussian's standard deviation of 2.2 meV, which is four spacings of the lower half of the modes. The modes have Bose–Einstein statistics, and the structure is frozen at every temperature. Anharmonicity, the long free paths of sound waves, any electrons' heat and a film's interfaces are left out.", "known_error": "It failed its check, and can read far too low. For 17 films of silicon nitride, silicon and carbon at room temperature, it gave a median 0.7 of the measured value, and 0.4 to 1.0 for eight in ten. It told them apart no better than one constant does. Hydrogenated silicon came out at a third of the measured value, and a bulk diamond-like carbon at under a tenth. Three carbon films read 0.8 to 1.5 at room temperature, and 0.4 to 0.9 at 100 K.", "cautions": ["Some of these results are doubtful; see the notes after them."], "at_300_k_w_per_m_k": 1.04, "along_x_y_and_z_at_300_k_w_per_m_k": [1.03, 1.13, 0.962], "by_temperature_w_per_m_k": {"100 K": 0.373, "150 K": 0.596, "200 K": 0.78, "250 K": 0.926, "300 K": 1.04, "400 K": 1.2, "500 K": 1.3, "600 K": 1.36}, "notes_on_the_results": {"cautions": ["In this cell, halving or doubling the Gaussian changes the value at 100 K by 14%."]}}, "notes_on_the_results": {"remarks": ["1 of the 6 melts ended with crystallites or stacked layers, and is left out."]}, "run_times": ["r²SCAN+rVV10 relaxation, perturbation theory and Allen–Feldman sums in our DFT code (110 atoms): 434 s on 16 vCPUs (AMD EPYC)."]}